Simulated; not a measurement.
{"formula": "Mg2V4O9", "space_group": "C2/c", "property": "surface energy and work function", "of": {"face": "(1 1 0)", "termination": "half a plane of Mg2O3, with V2O3 at 1.46 Å beneath it as cut"}, "method": {"name": "r²SCAN on a slab", "program": "dft", "known_error": "In our r²SCAN tests on four faces of Fe and Ni, work functions were 0.25 to 1.0 eV too low, and Fe's mean surface energy matched measurement; other magnets' are untested."}, "notes": ["The slab was started in the crystal's magnetic order, and no other was tried at the face.", "The surface stress is rough: in our test on one face of a metal, it went from 0.8 to 1.9 N/m with the mesh and the thickness.", "The moments are sizes, for each element's outermost atoms, however deep those lie. Each is within a sphere whose radius is about 0.4 of its atom's shortest bond, so a change in that bond at the face changes the value by that alone.", "The cut leaves half of one plane on each side, and a face that ends in a whole plane can have very different values.", "The cut breaks 11.7 Mg–O (2.02 to 2.17 Å) and 11.7 V–O (1.85 to 2.06 Å) bonds per nm², for the two new faces together.", "The slab's atoms weren't shaken in DFT, so any distortion that orders the orbitals at the face may have been missed. In our tests with a U on six faces whose ions have a choice of orbitals, shaking lowered two surface energies, by 12 and 23%.", "The slab is bare and stoichiometric. A learned potential (PET-OMat) chose its cut and starting positions, from which r²SCAN relaxed it, with its middle held. A reconstruction may have been missed, and no other thickness was tried.", "The remaining notes are on the crystal's structure and ground state.", "Without a U, r²SCAN can turn an insulating oxide or halide with moments into a metal.", "r²SCAN can give a metal moments that are too large, or that the real one lacks, and can choose the wrong order."], "caution": "Some of these results are doubtful; see the notes after them.", "values": {"surface_energy_J_per_m2": 1.55, "work_function_eV": 3.63, "tensile_surface_stress_averaged_over_directions_N_per_m": -0.4, "outer_atoms_move_out_from_slab_middle_A": {"O": {"least": -0.04, "greatest": 0.1}, "Mg": {"least": -0.25, "greatest": -0.09}}, "moment_within_spheres_of_topmost_atoms_μB": {"V": 0.93}, "their_moment_within_spheres_in_the_crystal_μB": {"V": 1.16}}, "structure": {"cell": {"a": 8.646, "b": 4.998, "c": 13.709, "beta": 90.32}, "sites": [["Mg", "8f", -0.0015, 0.0086, 0.3528], ["V", "8f", 0.1623, 0.5058, 0.0176], ["V", "8f", 0.1648, 0.4885, 0.8139], ["O", "4e", 0, 0.3244, 0.25], ["O", "8f", 0.0079, 0.3557, 0.9163], ["O", "8f", 0.163, 0.1605, 0.7509], ["O", "8f", 0.1733, 0.2083, 0.4177], ["O", "8f", 0.1881, 0.1605, 0.0804]], "relaxed_in": "r²SCAN", "starting_structure": "a calculated one from the Alexandria database", "slab": {"atoms": 90, "thickness_A": 13.0, "surface_cell": {"a": 4.99, "b": 13.71, "gamma": 90.3}}}, "ground_state": {"method": "r²SCAN", "program": "dft", "energy_above_hull_meV_per_atom": 23, "magnetic_order": "ferromagnetic"}, "notes_on_the_results": {"notes": ["Relaxed in a learned potential, the crystal itself gains a little by distorting, which may have lowered this surface energy by up to 0.09 J/m².", "In r²SCAN+U (U = 1 eV on V) the crystal is a metal. Here it's relaxed and cut without the U, which our slabs keep only for closed shells, or for magnets with a clear gap. The slab's d or f electrons may still have settled in other orbitals than the crystal's, which isn't checked directly."]}, "run_times": {"this_property": ["The learned potential PET-OMat, first guess at the structure, which DFT may not use (30 atoms): 10 s on 4 vCPUs (AMD EPYC).", "The learned potential PET-OMat, screening and relaxations of candidate slabs, 4 runs: from 1.8 min (at most 96 atoms, 1 face) to 7.1 min (at most 96 atoms, 11 faces) on 16 vCPUs, summing to 17 min.", "r²SCAN relaxation in a fixed cell, 4 runs (spin-polarised, cell with vacuum): from 2.6 min (30 atoms, 64 k-points, 8 steps) to 12 min (90 atoms, 24 k-points, 18 steps) on 16 vCPUs (AMD EPYC), summing to 29 min.", "r²SCAN single point, 7 runs (spin-polarised): from 81 s (30 atoms, 605 k-points) to 6.6 min (90 atoms, 44 k-points, cell with vacuum) on 16 vCPUs (AMD EPYC), summing to 22 min.", "Together these used 18 vCPU-hours.", "These runs were for 4 cuts of its faces together."]}}